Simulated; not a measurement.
{"title": "Electromigration barriers: the Al vacancy on Al3Y(10-11)", "crystal": {"formula": "Al3Y", "structure": "D019", "space group": "P6_3/mmc (194)", "r²SCAN conventional cell's edges in Å, and its angles": [6.299, 6.299, 4.569, 90.0, 90.0, 120.0]}, "face": "An ideal cut, bare and relaxed, with no search for a reconstruction or segregation. It has Al outermost. Of this plane's 4 ideal cuts it's the lowest in r²SCAN, at the exact composition. Those cuts are all between whole layers. A face with only part of its top layer wasn't among them, and can be lower.", "method": "Plane-wave PAW DFT, in a periodic slab of 72 atoms, 9.6 Å thick, with its lowest layers held, about 15 Å of vacuum and a dipole correction, at the perfect crystal's lattice at 0 K, with no spin–orbit coupling or zero-point energy. The learned potential PET-MAD proposed the starting structures, and gives none of the values. Structures and vibrations are r²SCAN's, without spin, with 0.25 eV of Gaussian smearing and k-points about 0.22 Å⁻¹ apart. Energies are single points on an interpolated mesh that is twice as fine, extrapolated from 0.15 eV of smearing to none, each with a search for lower electronic and magnetic states at 0.27 Å⁻¹. PBEsol and RPBE take those structures, scaled to their own volumes of the crystal. The smooth cutoff's middle is 360 eV in r²SCAN and 360 eV in the others.", "lab_check": "This method missed its lab check. The main method differed from 11 measured barriers of a metal's own adatom, on faces of Al, Cu, Ir, Rh and W, by 22% on average (9 too high), and gave no value for 1 more. Our limit for passing is 20%. Vacancies, formation energies and compounds' faces are unchecked.", "our_tests": "In r²SCAN, on pure metals, larger slabs moved 47 defects' easiest barriers on average by 5% of their mean size (0.29 eV at most, and 8 by over 10%), their formation energies by 10% (0.22 eV, and 22), and 39 activation energies by 4% (0.28 eV, and 7). Denser k-points moved barriers and activation energies by under 1% on average, and δD's prefactor by up to twofold. Compounds' faces weren't tested so. A search can miss a lower form or route. ", "about": "As this defect travels it carries 1 Al atom the other way. A migration barrier is the highest saddle of the lowest route found on which the defect advances without end, over the lowest form that has the same atoms, which needn't lie on that route. How much it carries depends on its number too, so the activation energy adds its formation energy, with atoms taken from or given to the bulk. That is an effective energy at 300 °C, with the chemical potentials that the bulk's single defects set at the exact composition. δD is its number per area in equilibrium, with its vibrations' entropy, times its diffusion coefficient and an atom's volume, on a terrace with no steps or thermal expansion. Neither δD nor the activation energy is given where it forms for under 0.15 eV in this slab, since a face with so cheap a defect wouldn't stay as it was cut. Rates are from classical harmonic transition-state theory, with the forms in equilibrium with each other, and are poor for barriers under about 0.15 eV. All methods use r²SCAN's vibrations of all the free atoms, in which any mode under 0.7 THz counts as that, but for a saddle's unstable one. Diffusion is that of a walk on the listed hops. A hop with no prefactor of its own takes that of r²SCAN's limiting one, and a form with no vibrations of its own takes the entropy of r²SCAN's lowest. The walk's count of parallel paths can be threefold off. The temperatures stand for a working chip, an accelerated test and the hottest step in making its wiring, at zero pressure. The current's force isn't calculated here. Lengths are in Å, volumes in Å³, charges in e and moments in μB. Directions have three indices. Bader charges are rough, and are left out where the program found their basins unstable.", "search": {"about": "The potential tried hops of near atoms of either element into an empty site, and of two in a chain where one alone fell back. The defect had to stay within about 5 Å across, with at most three further misplaced atoms or empty sites, and no deeper than 1.6 Å. That width left out its displaced neighbours. A second search, from another seed, went on from the first. It sought no saddle over 7 eV. r²SCAN screened the likely hops by single points, and refined the lowest routes by climbing-image elastic bands.", "on the potential": {"forms": 17, "elastic bands": 41}, "in r²SCAN": {"single points": 8, "relaxations": 2, "elastic bands": 5}}, "supercell": [[9.4488, -7.1158, 0.0], [9.4488, 7.1158, 0.0], [0.0, 0.0, 25.0]], "top layers of the clean face, in r²SCAN": {"Al": {"mean Bader charge": -0.43}, "Y": {"mean Bader charge": 1.45}}, "forms, with energies over each method's lowest": [{"form": 1, "energy, eV": {"r²SCAN": 0.0, "PBEsol": 0.0, "RPBE": 0.0}, "in r²SCAN": {"parts": [{"part": "Al vacancy", "site's depth under the top": 0.0, "neighbours": {"Al": "1 at 2.53, 1 at 2.62, 1 at 2.72, 1 at 3.13", "Y": "1 at 2.98, 1 at 3.06"}, "neighbours in the perfect cell": {"Al": "3 at 2.68, 1 at 2.82", "Y": "1 at 3.01, 1 at 3.09"}, "neighbours' mean Bader charges": {"Al": -0.52, "Y": 1.48}}], "structure": {"elements, in order": "Al24Y6Al29Y12", "positions": [[14.3793, -0.3455, 6.5], [17.1169, -0.3455, 6.5], [3.1496, 1.7271, 7.7439], [15.7481, -2.1631, 8.0222], [4.5184, -0.0904, 9.2661], [1.7808, -0.0904, 9.2661], [11.2297, -4.5278, 10.0027], [4.5184, 2.588, 10.0027], [1.7808, -0.3455, 6.5], [4.5184, -0.3455, 6.5], [9.4488, 1.7271, 7.7439], [3.1496, -2.1631, 8.0222], [10.8176, -0.0904, 9.2661], [8.08, -0.0904, 9.2661], [8.08, 2.588, 10.0027], [10.8176, 2.588, 10.0027], [8.08, -0.3455, 6.5], [10.8176, -0.3455, 6.5], [15.7481, 1.7271, 7.7439], [9.4488, -2.1631, 8.0222], [17.1169, -0.0904, 9.2661], [14.3793, -0.0904, 9.2661], [14.3793, 2.588, 10.0027], [7.668, -4.5278, 10.0027], [6.2992, 1.9095, 7.5912], [12.5985, -2.3454, 8.175], [12.5985, 1.9095, 7.5912], [9.4488, 4.7704, 8.175], [9.4488, -5.2063, 7.5912], [6.2992, -2.3454, 8.175], [12.5965, -2.3715, 11.2345], [3.1479, 0.786, 11.527], [4.4772, 2.9183, 12.7438], [11.2451, -4.2017, 12.7421], [7.9903, 5.6463, 13.4402], [13.9775, -1.4798, 13.475], [12.5828, -3.2991, 15.1467], [14.0038, -1.2647, 16.1467], [7.9596, 5.8472, 16.1151], [9.4405, 4.745, 11.234], [9.4519, 0.7737, 11.5232], [10.7983, 2.9358, 12.7666], [8.0892, 2.9293, 12.756], [4.9896, -1.4884, 13.5336], [10.7958, 5.642, 13.4902], [12.5571, 0.6218, 14.8897], [9.4146, 3.8376, 15.1259], [10.7893, 5.8764, 16.183], [6.3424, 0.4133, 14.8623], [6.3157, -2.3696, 11.223], [15.7468, 0.7683, 11.5374], [7.6639, -4.1957, 12.7716], [14.4191, 2.943, 12.7729], [11.2015, -1.4759, 13.4743], [7.7663, -1.4942, 13.4376], [9.3925, -6.5717, 14.7887], [6.4046, -3.2295, 15.1074], [8.0135, -1.2748, 16.1446], [11.0855, -1.2516, 16.142], [15.7288, -2.2772, 11.0776], [6.3022, 0.6727, 11.6829], [3.1484, 0.7601, 14.5872], [6.2588, 3.5639, 15.0831], [3.1633, -2.2507, 11.1465], [12.6005, 0.6899, 11.6866], [9.464, 0.8417, 14.5546], [12.6204, 3.6946, 15.1171], [9.4641, -2.278, 11.0659], [9.4487, -6.4427, 11.6547], [15.7057, 0.8238, 14.5978], [9.485, -3.5926, 15.1077]]}}}, {"form": 2, "energy, eV": {"r²SCAN": 1.31, "PBEsol": 1.33, "RPBE": 1.21}, "in r²SCAN": {"parts": [{"part": "Al vacancy", "site's depth under the top": 0.0}, {"part": "Al vacancy", "site's depth under the top": 0.0}, {"part": "Al adatom", "height over the top": 0.59, "straight beneath": "no atom", "neighbours": {"Al": "1 at 2.81, 1 at 2.86", "Y": "1 at 2.93, 1 at 2.96"}, "moment": 0.38}], "the parts' distances from each other": [7.12, 3.98, 3.25]}}], "hops, with energies likewise": [{"hop": 1, "from form": 1, "to form": 1, "moves": ["Al goes 2.75 Å, from Al's site to Al's site", "Al goes 2.75 Å, from Al's site to Al's site"], "saddle, eV": {"r²SCAN": 0.82, "PBEsol": 0.84, "RPBE": 0.74}}, {"hop": 2, "from form": 1, "to form": 2, "moves": ["Al goes 3.3 Å, from Al's site to off the sites"], "saddle, eV": {"r²SCAN": 1.46, "PBEsol": 1.43, "RPBE": 1.33}}, {"hop": 3, "from form": 1, "to form": 1, "moves": ["Al goes 3.62 Å, from Al's site to Al's site"], "saddle, eV": {"r²SCAN": 1.55, "PBEsol": 1.53, "RPBE": 1.39}, "r²SCAN Vineyard prefactor from form 1, THz": 85.0}, {"hop": 4, "from form": 1, "to form": 2, "moves": ["Al goes 2.79 Å, from Al's site to off the sites", "Al goes 2.68 Å, from Al's site to Al's site"], "saddle, eV": {"r²SCAN": 1.79, "PBEsol": 1.76, "RPBE": 1.6}, "r²SCAN Vineyard prefactor from form 1, THz": 14.0}], "directions": {"along [010]": {"the hops in one period of r²SCAN's route, each in some orientation and sense": [3, 1], "limiting hop": {"r²SCAN": 3, "PBEsol": 3, "RPBE": 3}, "migration barrier, eV": {"r²SCAN": 1.55, "PBEsol": 1.53, "RPBE": 1.39, "spread": "0.16 eV, or 11% of their mean size"}, "activation energy, with its formation, eV": {"r²SCAN": 1.8, "PBEsol": 1.76, "RPBE": 1.6, "spread": "0.20 eV, or 12% of their mean size"}, "rates": {"r²SCAN unstable mode, i THz": 4.2, "r²SCAN Vineyard prefactor from form 1, in the fixed cell, THz": 85.0, "log10 of the passages over one such saddle each way, per second, over the number of defects in the lowest form": {"100 °C": {"r²SCAN": -7.0, "PBEsol": -6.7, "RPBE": -4.8, "spread": 2.2}, "300 °C": {"r²SCAN": 0.3, "PBEsol": 0.5, "RPBE": 1.8, "spread": 1.5}, "400 °C": {"r²SCAN": 2.3, "PBEsol": 2.5, "RPBE": 3.6, "spread": 1.3}}}, "log10 of the defect's own diffusion coefficient at 300 °C, in cm²/s": {"r²SCAN": -14.4, "PBEsol": -14.2, "RPBE": -13.0}, "log10 of δD, in cm³/s": {"100 °C": {"r²SCAN": -32.4, "PBEsol": -31.8, "RPBE": -29.7, "spread": 2.7}, "300 °C": {"r²SCAN": -23.9, "PBEsol": -23.5, "RPBE": -22.1, "spread": 1.8}, "400 °C": {"r²SCAN": -21.5, "PBEsol": -21.2, "RPBE": -20.1, "spread": 1.4}}, "limiting saddle, in r²SCAN": {"moving atoms": [{"element": "Al", "off the straight line": 0.09, "neighbours": {"Y": "1 at 2.87, 1 at 2.90", "Al": "2 at 2.99, 2 at 3.57"}, "Bader charge": -0.34, "moment": 0.26}], "structure": {"elements, in order": "Al24Y6Al29Y12", "positions": [[14.3793, -0.3455, 6.5], [17.1169, -0.3455, 6.5], [3.1496, 1.7271, 7.7439], [15.7481, -2.1631, 8.0222], [4.5184, -0.0904, 9.2661], [1.7808, -0.0904, 9.2661], [11.2297, -4.5278, 10.0027], [4.5184, 2.588, 10.0027], [1.7808, -0.3455, 6.5], [4.5184, -0.3455, 6.5], [9.4488, 1.7271, 7.7439], [3.1496, -2.1631, 8.0222], [10.8176, -0.0904, 9.2661], [8.08, -0.0904, 9.2661], [8.08, 2.588, 10.0027], [10.8176, 2.588, 10.0027], [8.08, -0.3455, 6.5], [10.8176, -0.3455, 6.5], [15.7481, 1.7271, 7.7439], [9.4488, -2.1631, 8.0222], [17.1169, -0.0904, 9.2661], [14.3793, -0.0904, 9.2661], [14.3793, 2.588, 10.0027], [7.668, -4.5278, 10.0027], [6.2992, 1.9095, 7.5912], [12.5985, -2.3454, 8.175], [12.5985, 1.9095, 7.5912], [9.4488, 4.7704, 8.175], [9.4488, -5.2063, 7.5912], [6.2992, -2.3454, 8.175], [12.5985, -2.3553, 11.2019], [3.1496, 0.7878, 11.4883], [4.4887, 2.9511, 12.6908], [11.2594, -4.1646, 12.6908], [8.0645, 5.5356, 13.5002], [14.0494, -1.5723, 13.4803], [12.5985, -3.1458, 15.292], [14.4161, -1.371, 16.2177], [7.6981, 5.6875, 16.1759], [9.4732, 4.729, 11.2409], [9.4455, 0.768, 11.5056], [10.7849, 2.9168, 12.7513], [8.1114, 2.9124, 12.7504], [4.7545, -1.6134, 13.6831], [10.9935, 5.5023, 13.6834], [12.5985, 0.1308, 14.9786], [9.4121, 3.821, 15.1916], [12.5985, 5.7883, 16.1923], [6.1954, 0.1397, 15.0568], [6.2748, -2.3867, 11.2408], [15.7514, 0.7679, 11.5057], [7.6368, -4.2034, 12.7505], [14.4119, 2.9168, 12.7514], [11.1475, -1.5724, 13.4803], [7.6838, -1.5802, 13.5001], [9.5525, -6.9756, 15.0567], [6.336, -3.2945, 15.1917], [8.0498, -1.4283, 16.1759], [10.7808, -1.3709, 16.2176], [15.7621, -2.2634, 11.0735], [6.2816, 0.6426, 11.7719], [3.1495, 0.9804, 14.4913], [6.2721, 3.291, 15.0754], [3.1496, -2.262, 11.113], [12.5984, 0.6667, 11.7538], [9.4234, 0.7851, 14.5438], [12.5983, 3.0905, 15.1391], [9.4348, -2.2635, 11.0735], [9.4665, -6.4732, 11.772], [15.7737, 0.7851, 14.544], [9.4761, -3.8246, 15.0753]]}}}, "across [010]": {"the hops in one period of r²SCAN's route, each in some orientation and sense": [4, 2, 3], "limiting hop": {"r²SCAN": 4, "PBEsol": 4, "RPBE": 4}, "migration barrier, eV": {"r²SCAN": 1.79, "PBEsol": 1.76, "RPBE": 1.6, "spread": "0.19 eV, or 11% of their mean size"}, "activation energy, with its formation, eV": {"r²SCAN": 2.04, "PBEsol": 1.99, "RPBE": 1.82, "spread": "0.22 eV, or 11% of their mean size"}, "rates": {"r²SCAN unstable mode, i THz": 2.2, "r²SCAN Vineyard prefactor from form 1, in the fixed cell, THz": 14.0, "log10 of the passages over one such saddle each way, per second, over the number of defects in the lowest form": {"100 °C": {"r²SCAN": -11.0, "PBEsol": -10.6, "RPBE": -8.5, "spread": 2.5}, "300 °C": {"r²SCAN": -2.6, "PBEsol": -2.3, "RPBE": -1.0, "spread": 1.6}, "400 °C": {"r²SCAN": -0.3, "PBEsol": 0.0, "RPBE": 1.1, "spread": 1.4}}}, "log10 of the defect's own diffusion coefficient at 300 °C, in cm²/s": {"r²SCAN": -16.9, "PBEsol": -16.6, "RPBE": -15.3}, "log10 of δD, in cm³/s": {"100 °C": {"r²SCAN": -36.0, "PBEsol": -35.3, "RPBE": -33.0, "spread": 3.0}, "300 °C": {"r²SCAN": -26.4, "PBEsol": -25.9, "RPBE": -24.5, "spread": 1.9}, "400 °C": {"r²SCAN": -23.7, "PBEsol": -23.3, "RPBE": -22.1, "spread": 1.6}}, "limiting saddle, in r²SCAN": {"moving atoms": [{"element": "Al", "off the straight line": 0.46, "neighbours": {"Al": "1 at 2.54", "Y": "1 at 2.85, 1 at 3.11"}}, {"element": "Al", "off the straight line": 0.37, "neighbours": {"Al": "1 at 2.54, 1 at 2.56, 1 at 2.63, 1 at 2.84, 1 at 2.88", "Y": "1 at 3.16"}}], "structure": {"elements, in order": "Al24Y6Al29Y12", "positions": [[14.3793, -0.3455, 6.5], [17.1169, -0.3455, 6.5], [3.1496, 1.7271, 7.7439], [15.7481, -2.1631, 8.0222], [4.5184, -0.0904, 9.2661], [1.7808, -0.0904, 9.2661], [11.2297, -4.5278, 10.0027], [4.5184, 2.588, 10.0027], [1.7808, -0.3455, 6.5], [4.5184, -0.3455, 6.5], [9.4488, 1.7271, 7.7439], [3.1496, -2.1631, 8.0222], [10.8176, -0.0904, 9.2661], [8.08, -0.0904, 9.2661], [8.08, 2.588, 10.0027], [10.8176, 2.588, 10.0027], [8.08, -0.3455, 6.5], [10.8176, -0.3455, 6.5], [15.7481, 1.7271, 7.7439], [9.4488, -2.1631, 8.0222], [17.1169, -0.0904, 9.2661], [14.3793, -0.0904, 9.2661], [14.3793, 2.588, 10.0027], [7.668, -4.5278, 10.0027], [6.2992, 1.9095, 7.5912], [12.5985, -2.3454, 8.175], [12.5985, 1.9095, 7.5912], [9.4488, 4.7704, 8.175], [9.4488, -5.2063, 7.5912], [6.2992, -2.3454, 8.175], [12.5861, -2.3766, 11.2486], [3.1526, 0.7883, 11.4674], [4.4418, 2.9171, 12.7946], [11.2456, -4.217, 12.7321], [7.9579, 5.664, 13.4458], [13.9725, -1.4329, 13.4532], [13.1539, -4.6489, 16.4983], [12.8146, -2.2787, 15.6585], [8.0461, 5.872, 16.1541], [9.4141, 4.7419, 11.214], [9.4366, 0.7656, 11.5152], [10.758, 2.9224, 12.7545], [8.0325, 2.9502, 12.7481], [5.0503, -1.5533, 13.5556], [10.7565, 5.5816, 13.4417], [12.4513, 0.4807, 14.9044], [9.4078, 3.8385, 15.1009], [10.8042, 5.8654, 16.1266], [6.2513, 0.4223, 14.9343], [6.3495, -2.3979, 11.2421], [15.758, 0.7643, 11.5629], [7.7347, -4.2327, 12.8244], [14.4808, 2.9164, 12.7726], [11.1271, -1.4758, 13.5168], [7.7913, -1.5443, 13.4612], [9.3922, -6.5832, 14.7058], [6.4587, -3.2879, 15.1482], [7.9717, -1.2821, 16.1519], [10.674, -1.0165, 16.2871], [15.7023, -2.2758, 11.0974], [6.2967, 0.6588, 11.7023], [3.124, 0.6016, 14.4239], [6.2406, 3.6366, 15.1283], [3.1819, -2.2559, 11.159], [12.587, 0.6976, 11.7144], [9.3269, 0.897, 14.5178], [12.6226, 3.628, 15.0683], [9.4697, -2.2862, 11.065], [9.4569, -6.4595, 11.6209], [15.68, 0.7896, 14.6739], [9.6316, -3.6389, 15.2078]]}}}}, "for reference, copper's vacancy on (111), calculated alike": {"migration barrier, eV": {"r²SCAN": 0.74, "PBEsol": 0.75, "RPBE": 0.63}, "activation energy, with its formation, eV": {"r²SCAN": 1.61, "PBEsol": 1.68, "RPBE": 1.35}}, "doubts": ["Some of these results are doubtful; see the notes after them."], "notes_on_the_results": {"doubts": ["The search found other magnetic states, lower by up to 0.09 eV in r²SCAN and 0.02 eV in RPBE. Their energies are used, but their structures weren't relaxed again. r²SCAN tends to overstate metals' magnetism.", "In r²SCAN the Al adatom on (10-11) forms for under 0.15 eV, so in equilibrium this face wouldn't stay as it was cut."]}, "run_times": ["r²SCAN relaxation of the crystal, and its stresses in each functional, in the DFT code (8 atoms): 59 s on 16 vCPUs (AMD EPYC).", "r²SCAN relaxation of the clean face in the DFT code (24 atoms): 43 s on 16 vCPUs (Intel Xeon).", "r²SCAN relaxation, 3 runs (71 to 72 atoms): 9 to 18 s each on one H100.", "r²SCAN single point, with a search for lower electronic states, in the DFT code, 7 runs (71 to 72 atoms): 16 to 39 s each on one H100.", "PBEsol single point, with a search for lower electronic states, in the DFT code, 7 runs (71 to 72 atoms): 12 to 20 s each on one H100.", "RPBE single point, with a search for lower electronic states, in the DFT code, 7 runs (71 to 72 atoms): 12 to 25 s each on one H100.", "r²SCAN vibrations in the DFT code (72 atoms): 44 s on one H100.", "search for forms and paths on a learned potential, 2 runs (71 atoms): 446 to 500 s each on 16 vCPUs (AMD EPYC, Intel Xeon).", "r²SCAN single points on proposed structures in the DFT code, 2 runs (71 atoms): 9 to 17 s each on one H100.", "r²SCAN climbing-image elastic band in the DFT code, 5 runs (71 atoms): 17 to 25 s each on one H100.", "r²SCAN vibrations, for some of the atoms, in the DFT code, 8 runs (71 atoms): 56 to 75 s each on one H100."]}